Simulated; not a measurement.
{"formula": "Ca3GeO4Cl2", "space_group": "Pnma", "property": "band gap", "method": {"name": "HSE06, without phonons or spin–orbit coupling, but for the values that name the coupling", "program": "dft", "known_error": "In our tests on crystals other than halides to which it gave 4 to 6 eV, HSE06 missed 14 measured band gaps by 0.4 eV on average, nearly always too narrow, and 28 edges of absorption by as much, either way."}, "values": {"band_gap_eV": 5.92, "gap_type": "direct", "valence_top_at": "Γ", "conduction_bottom_at": "Γ", "least_direct_gap_eV": 5.92, "band_gap_with_spin_orbit_eV": 5.92}, "structure": {"cell": {"a": 11.614, "b": 10.354, "c": 5.721}, "sites": [["Ca", "4c", 0.0395, 0.25, 0.1006], ["Ca", "8d", 0.165, 0.5807, 0.3831], ["Ge", "4c", 0.2781, 0.25, 0.3216], ["O", "4c", 0.3353, 0.25, 0.6046], ["O", "4c", 0.3973, 0.25, 0.1275], ["O", "8d", 0.1963, 0.1177, 0.222], ["Cl", "8d", 0.0713, 0.0676, 0.7474]], "relaxed_in": "r²SCAN", "starting_structure": "a measured one from the Crystallography Open Database"}, "ground_state": {"method": "r²SCAN", "program": "dft", "energy_above_hull_meV_per_atom": 4, "band_gap_eV": 5.02, "magnetic_order": "none"}, "notes_on_the_results": {"notes": ["Spin–orbit coupling doesn't change the gap in r²SCAN on this structure, and so is taken not to change HSE06's."]}, "run_times": {"this_property": ["HSE06 single point with band energies (40 atoms, 8 k-points, bands at 4 k-points): 50 s on 32 vCPUs (AMD EPYC).", "r²SCAN+SOC single point with band energies (40 atoms, 16 k-points, with a search for the band edges over many further k-points): 54 s on 16 vCPUs (AMD EPYC).", "Together these used 41 vCPU-minutes.", "Of these, the runs added for a study of the band edges with spin–orbit coupling (methods run: r²SCAN+SOC) used 14 vCPU-minutes.", "A calculation may also rest on runs that weren't added for it."]}}